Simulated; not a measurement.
{"material": "amorphous SiO₂/largely crystalline HfO₂ with an oxide layer of 75% Dy and 25% Sc", "family": "dipole layers between amorphous silica and largely crystalline hafnia", "design": {"dopant": "Sc", "codopant": "Dy", "share": 75}, "added_cations_1e14_per_cm2": {"Dy": 5.44, "Sc": 1.81}, "method": "Learned potentials made this structure. NEP89 quenched the two films, and PET-MAD relaxed them, and then, with every mass set to 25 u, melted the middle of the stack at 5000 K, held it at 3200 K for 4.5 ps, cooled it to 1400 K in 9 ps and then to 100 K, and relaxed it. r²SCAN in our DFT code at 500 eV (PAW, Γ point, dipole correction) then relaxed it for up to 12 steps, towards 0.12 eV/Å. Atoms tagged 0 stayed where the potentials put them, and those tagged 2 moved as one body. The undoped stacks' and crystalline oxides' values were calculated beforehand in our DFT code, with the same PAW files. A threshold shift is the vacuum step of a blank, which is the same stack with a layer of HfO₂, less this stack's. The learned potential is poor for open 4f shells, so it melted Y in place of Dy, and only the DFT relaxation tells the two apart. There Dy is trivalent, with its 4f electrons held in the core, so their levels are left out of the gap.", "check_against_measurements": "This method missed its check: for six elements, differences between mean shifts were 0.32 V off, where 0.25 was allowed and predicting no change gives 0.44. That supports a large change's direction, and not its size. The other quantities are unchecked. Measured with Dy alone, in other stacks: about −0.25 V from a 1 nm cap, of which an unknown share reached the interface (Van Elshocht et al., Journal of Vacuum Science and Technology B 27, 209, 2009). Measured with Sc alone, in other stacks: −0.05 V for a whole film of its oxide, with fixed charge taken out (Adachi et al., ECS Transactions 11(4), 157, 2007).", "limits": "There is no silicon channel, gate metal or fixed charge, and the layer was put at the interface by hand. The potentials have no explicit long-range electrostatics. PET-MAD's energies favour large dipoles more than r²SCAN's do, so it probably exaggerates differences between layers. The slab's free faces can set its gap. The melt's height is fixed by an assumed volume for each oxide, which the added thickness mostly repeats.", "note": "This is one small glass. Its step scatters from glass to glass by 0.6 to 1.2 V, depending on the layer, so only the mean of many is a prediction. A state's shares are as our DFT code divides it among the atoms, and another division would give other shares.", "caution": "Some of these results are doubtful; see the notes after them.", "zero_of_the_shifts": "The blank only adds HfO₂ to HfO₂, which should shift nothing, yet its vacuum step lies 0.26 ± 0.05 V from that of the stack with no layer, for an unknown cause. So the zero of these shifts is unsure by about that much, and those from the blank were mostly more negative than the measured ones.", "threshold_shift_of_all_cells_V": {"mean": -0.432, "standard_error": 0.078, "cells": 127, "mean_from_the_stack_with_no_layer": -0.169}, "r2SCAN": {"vacuum_step_hafnia_less_silica_eV": -1.964, "slab_gap_eV": 4.006, "highest_filled_state_shares": {"O": 0.96, "Si": 0.03, "Hf": 0.01, "Sc": 0.0, "Dy": 0.01}, "lowest_empty_state_shares": {"O": 0.4, "Si": 0.0, "Hf": 0.6, "Sc": 0.0, "Dy": 0.0}, "threshold_shift_V": 0.542, "largest_force_left_eV_per_angstrom": 0.104, "dopants": {"Dy": {"effective_coordination_number": 4.95, "oxygen_bond_angstrom": 2.244, "share_of_its_oxygens_on_Si": 0.44, "share_of_its_oxygens_on_Hf": 0.52}, "Sc": {"effective_coordination_number": 4.45, "oxygen_bond_angstrom": 2.077, "share_of_its_oxygens_on_Si": 0.62, "share_of_its_oxygens_on_Hf": 0.12}}, "Si_O_Si_bridges": 42, "oxygens_on_one_Si": 12, "O_O_bonds": 0}, "structure_from_the_learned_potentials": {"cell_angstrom": [10.5, 10.5, 29.0], "elements": "O O Si O O O O O O Si Si O Si Si Si O O O Si O O O Si O O O Si Si O O Si O O O Si O Si O O Si O O O O O Si O Si O Si Si O O Si Si Si O O O O O Si O O O O Si Si O O O O Hf Hf O Hf O O Hf O Hf O O Hf Hf O Hf O Hf O O O O O O Hf O O O O O Hf O Hf O O Hf Hf O O Hf O O O O O O O O O Hf O O O O Hf O O Hf Hf Hf O O Hf O Hf Hf O O O O O Hf O O O Sc O O Dy Dy O Dy Sc O O Dy O Dy O Dy O O O", "tags": "10000100011111010100010000011110100100011101110110011100100100010010101011121212111122212122221111112211112121212221212212112212111122222222112211111111111111111111", "positions_angstrom": [[5.475, 4.526, 10.151], [2.27, 1.735, 8.362], [4.449, 5.534, 6.164], [8.019, 7.15, 5.172], [8.524, 3.012, 6.396], [10.282, 7.216, 10.53], [5.318, 6.712, 5.424], [0.569, 9.319, 8.612], [6.514, 10.289, 7.662], [2.941, 0.802, 9.531], [2.722, 7.584, 11.868], [5.926, 8.487, 9.759], [9.73, 1.818, 12.412], [1.556, 0.015, 12.202], [6.81, 8.898, 8.48], [0.436, 2.718, 13.025], [5.598, 1.404, 5.799], [8.333, 9.08, 9.124], [6.651, 0.181, 6.064], [6.735, 7.722, 7.37], [9.37, 0.597, 7.816], [2.279, 0.622, 13.5], [8.494, 4.187, 7.509], [1.124, 5.967, 8.287], [9.398, 8.479, 6.863], [2.342, 7.92, 7.141], [1.857, 1.486, 6.774], [9.594, 3.766, 10.158], [4.265, 1.388, 10.243], [2.755, 6.756, 13.253], [6.699, 3.996, 11.142], [7.057, 4.287, 8.209], [7.303, 8.787, 15.066], [2.818, 5.676, 6.07], [5.484, 4.293, 8.554], [10.382, 0.24, 12.327], [4.62, 2.615, 6.297], [8.17, 0.663, 5.627], [8.886, 5.684, 7.093], [5.616, 8.819, 11.319], [1.614, 8.853, 12.013], [6.556, 8.105, 12.422], [1.88, 10.378, 6.542], [4.097, 8.377, 11.586], [9.662, 2.308, 10.867], [0.861, 6.172, 9.932], [4.791, 5.529, 7.76], [0.932, 3.632, 14.258], [5.93, 10.376, 11.522], [1.972, 9.331, 7.776], [1.638, 6.504, 6.821], [8.202, 4.45, 10.669], [8.44, 1.844, 13.327], [7.102, 7.616, 13.9], [9.27, 1.555, 6.492], [6.573, 7.714, 5.75], [2.291, 6.647, 10.615], [0.367, 1.914, 6.215], [4.869, 4.063, 5.565], [6.596, 2.364, 10.95], [4.868, 2.918, 7.898], [9.285, 6.987, 6.21], [3.149, 9.836, 8.768], [6.438, 4.432, 12.649], [9.59, 3.572, 8.537], [6.321, 9.27, 5.277], [5.396, 1.395, 11.436], [9.541, 9.507, 8.119], [1.921, 0.655, 10.78], [3.066, 2.214, 5.977], [0.391, 4.692, 10.472], [0.346, 6.641, 5.819], [5.154, 4.496, 19.568], [8.457, 4.269, 19.683], [10.262, 0.36, 20.105], [3.126, 0.639, 22.291], [6.728, 5.517, 20.262], [8.376, 9.73, 21.812], [4.85, 9.41, 19.8], [6.624, 7.326, 23.825], [10.045, 6.967, 18.355], [0.174, 5.045, 14.456], [8.229, 0.485, 18.429], [6.328, 1.484, 18.354], [10.125, 5.886, 22.302], [3.122, 4.512, 23.776], [8.379, 3.222, 23.398], [6.79, 1.146, 16.403], [4.877, 8.473, 23.396], [3.062, 1.284, 16.119], [1.377, 7.002, 22.01], [4.874, 1.757, 22.005], [4.876, 7.005, 22.007], [3.124, 9.763, 23.759], [8.464, 5.575, 18.136], [8.204, 9.399, 19.711], [10.061, 3.027, 20.088], [1.349, 0.15, 17.963], [8.367, 8.448, 17.733], [10.135, 5.667, 20.153], [10.124, 7.325, 23.825], [3.126, 5.886, 22.302], [1.602, 2.621, 18.602], [1.182, 4.237, 19.733], [9.157, 3.149, 17.814], [10.008, 8.377, 19.85], [6.625, 5.889, 22.299], [3.118, 1.334, 18.126], [10.13, 2.072, 23.819], [0.975, 5.323, 18.028], [8.376, 8.476, 23.397], [3.076, 6.35, 15.91], [8.381, 4.481, 21.819], [1.38, 1.756, 22.0], [1.371, 9.728, 21.812], [6.481, 0.417, 20.178], [6.628, 9.768, 23.768], [3.133, 5.162, 19.92], [4.881, 9.729, 21.813], [10.13, 4.514, 23.776], [10.223, 1.555, 18.459], [3.126, 2.069, 23.825], [4.544, 2.713, 18.557], [6.508, 8.361, 19.652], [4.871, 4.478, 21.82], [4.875, 3.222, 23.4], [3.229, 8.246, 19.578], [6.626, 4.515, 23.77], [9.668, 4.512, 16.367], [8.081, 10.086, 16.426], [1.372, 9.386, 19.599], [4.829, 0.053, 18.128], [8.374, 7.005, 22.008], [10.128, 0.637, 22.292], [6.626, 2.075, 23.821], [1.376, 8.472, 23.397], [6.626, 0.64, 22.294], [3.128, 7.322, 23.828], [10.125, 9.766, 23.767], [8.377, 1.756, 22.006], [9.75, 0.564, 16.417], [6.818, 3.156, 19.373], [1.378, 3.221, 23.398], [1.376, 4.477, 21.817], [8.601, 7.167, 13.51], [4.897, 3.705, 15.058], [4.108, 5.48, 14.47], [9.868, 6.575, 16.35], [5.18, 5.75, 17.993], [2.983, 6.552, 18.072], [1.114, 6.981, 15.041], [3.039, 0.34, 20.08], [6.874, 3.106, 14.282], [3.681, 2.235, 14.406], [0.493, 8.921, 14.481], [6.02, 6.61, 14.648], [1.131, 0.256, 15.467], [2.527, 3.858, 14.068], [9.796, 8.373, 12.254], [0.474, 2.908, 15.657], [6.968, 6.412, 16.762], [7.846, 4.56, 15.67], [4.994, 1.836, 12.948], [1.253, 7.998, 17.962]]}, "structure_after_r2SCAN": {"cell_angstrom": [10.5, 10.5, 29.0], "elements": "O O Si O O O O O O Si Si O Si Si Si O O O Si O O O Si O O O Si Si O O Si O O O Si O Si O O Si O O O O O Si O Si O Si Si O O Si Si Si O O O O O Si O O O O Si Si O O O O Hf Hf O Hf O O Hf O Hf O O Hf Hf O Hf O Hf O O O O O O Hf O O O O O Hf O Hf O O Hf Hf O O Hf O O O O O O O O O Hf O O O O Hf O O Hf Hf Hf O O Hf O Hf Hf O O O O O Hf O O O Sc O O Dy Dy O Dy Sc O O Dy O Dy O Dy O O O", "tags": "10000100011111010100010000011110100100011101110110011100100100010010101011121212111122212122221111112211112121212221212212112212111122222222112211111111111111111111", "positions_angstrom": [[5.457, 4.446, 10.158], [2.27, 1.735, 8.362], [4.449, 5.534, 6.164], [8.019, 7.15, 5.172], [8.524, 3.012, 6.396], [10.265, 7.106, 10.474], [5.318, 6.712, 5.424], [0.569, 9.319, 8.612], [6.514, 10.289, 7.662], [2.944, 0.786, 9.501], [2.725, 7.471, 11.753], [5.852, 8.389, 9.648], [9.754, 1.62, 12.194], [1.523, -0.155, 12.008], [6.81, 8.898, 8.48], [0.553, 2.498, 12.601], [5.598, 1.404, 5.799], [8.325, 9.083, 9.128], [6.651, 0.181, 6.064], [6.735, 7.722, 7.37], [9.37, 0.597, 7.816], [2.288, 0.392, 13.304], [8.494, 4.187, 7.509], [1.124, 5.967, 8.287], [9.398, 8.479, 6.863], [2.342, 7.92, 7.141], [1.857, 1.486, 6.774], [9.547, 3.681, 10.156], [4.28, 1.254, 10.27], [2.783, 6.611, 13.11], [6.634, 3.875, 11.164], [7.057, 4.287, 8.209], [7.476, 8.718, 14.441], [2.818, 5.676, 6.07], [5.484, 4.293, 8.554], [10.356, 0.036, 12.178], [4.62, 2.615, 6.297], [8.17, 0.663, 5.627], [8.886, 5.684, 7.093], [5.605, 8.639, 11.218], [1.595, 8.71, 11.83], [6.493, 7.707, 12.177], [1.88, 10.378, 6.542], [4.059, 8.34, 11.504], [9.544, 2.14, 10.681], [0.846, 6.062, 9.91], [4.791, 5.529, 7.76], [1.109, 3.303, 13.864], [6.049, 10.173, 11.446], [1.972, 9.331, 7.776], [1.638, 6.504, 6.821], [8.158, 4.326, 10.756], [8.551, 1.684, 13.217], [7.149, 7.308, 13.632], [9.27, 1.555, 6.492], [6.573, 7.714, 5.75], [2.308, 6.508, 10.526], [0.367, 1.914, 6.215], [4.869, 4.063, 5.565], [6.594, 2.238, 10.959], [4.868, 2.918, 7.898], [9.285, 6.987, 6.21], [3.149, 9.836, 8.768], [6.221, 4.221, 12.676], [9.59, 3.572, 8.537], [6.321, 9.27, 5.277], [5.46, 1.175, 11.391], [9.541, 9.507, 8.119], [1.849, 0.624, 10.667], [3.066, 2.214, 5.977], [0.36, 4.59, 10.48], [0.346, 6.641, 5.819], [5.191, 3.798, 19.23], [8.518, 3.621, 19.298], [10.32, -0.338, 19.738], [3.174, -0.132, 21.91], [6.782, 4.811, 19.892], [8.423, 8.959, 21.431], [4.904, 8.685, 19.406], [6.672, 6.554, 23.444], [10.145, 6.301, 18.009], [0.326, 4.676, 14.17], [8.279, -0.077, 18.097], [6.347, 0.832, 18.028], [10.173, 5.115, 21.921], [3.169, 3.741, 23.395], [8.426, 2.45, 23.018], [6.838, 0.706, 16.083], [4.924, 7.702, 23.015], [3.147, 0.738, 15.866], [1.424, 6.231, 21.629], [4.922, 0.986, 21.624], [4.924, 6.233, 21.626], [3.171, 8.992, 23.378], [8.526, 5.023, 17.843], [8.228, 8.741, 19.27], [10.101, 2.341, 19.753], [1.382, -0.491, 17.594], [8.35, 7.95, 17.26], [10.211, 4.973, 19.79], [10.172, 6.553, 23.444], [3.173, 5.114, 21.921], [1.658, 1.961, 18.256], [1.231, 3.559, 19.359], [9.326, 2.636, 17.461], [10.027, 7.718, 19.442], [6.672, 5.118, 21.918], [3.167, 0.656, 17.835], [10.177, 1.301, 23.438], [1.044, 4.685, 17.652], [8.423, 7.705, 23.016], [3.183, 5.868, 15.605], [8.428, 3.71, 21.438], [1.427, 0.985, 21.619], [1.419, 8.957, 21.431], [6.531, -0.332, 19.804], [6.676, 8.997, 23.387], [3.164, 4.459, 19.591], [4.929, 8.958, 21.432], [10.178, 3.743, 23.396], [10.264, 0.942, 18.142], [3.173, 1.298, 23.444], [4.573, 2.025, 18.295], [6.548, 7.64, 19.162], [4.919, 3.707, 21.439], [4.923, 2.45, 23.02], [3.269, 7.555, 19.211], [6.674, 3.744, 23.389], [9.771, 3.987, 15.976], [8.172, 9.661, 16.035], [1.413, 8.716, 19.21], [4.874, -0.624, 17.763], [8.422, 6.234, 21.627], [10.175, -0.134, 21.911], [6.673, 1.304, 23.44], [1.424, 7.701, 23.016], [6.673, -0.132, 21.913], [3.176, 6.551, 23.447], [10.173, 8.995, 23.386], [8.425, 0.985, 21.625], [9.799, 0.208, 16.107], [6.889, 2.5, 18.967], [1.426, 2.45, 23.017], [1.424, 3.706, 21.436], [8.599, 6.737, 13.259], [4.895, 3.36, 14.995], [4.258, 5.077, 14.144], [9.91, 6.029, 16.033], [5.196, 5.074, 17.699], [3.051, 5.866, 17.732], [1.219, 6.602, 14.847], [3.08, -0.385, 19.726], [6.836, 2.66, 14.157], [3.696, 1.898, 14.289], [0.446, 8.531, 14.256], [6.118, 6.418, 14.563], [1.177, -0.121, 15.177], [2.695, 3.552, 13.663], [9.77, 8.178, 12.231], [0.697, 2.446, 15.207], [6.972, 5.846, 16.574], [7.891, 4.092, 15.426], [5.086, 1.503, 12.935], [1.327, 7.361, 17.554]]}, "notes_on_the_results": {"known_limit": "Where our DFT code holds a lanthanide's 4f shell in the core, it uses pslibrary's PAW files with an added f projector. That projector was set by agreement with VASP, so a repeat in VASP isn't wholly independent. "}, "run_times": ["melt and quench of 2 cells with the learned potential PET-MAD, 64 runs (164 atoms): 2,870 to 5,125 s each on 4 vCPUs (AMD EPYC).", "r²SCAN relaxation in our DFT code, 128 runs (164 atoms): 122 to 1,159 s each on 16 vCPUs (AMD EPYC, Intel Xeon).", "HSE06 single point in our DFT code, 4 runs (164 atoms): 461 to 818 s each on 16 vCPUs (AMD EPYC, Intel Xeon)."]}